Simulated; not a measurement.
{"formula": "CrZrVO6", "space_group": "P4_2nm", "property": "band gap", "method": {"name": "HSE06, without phonons or spin–orbit coupling", "program": "dft", "known_error": "In our tests on 44 magnetic insulators of 3d metals, HSE06 missed the measured gap, mostly an edge of absorption, by 0.7 eV on average, and was usually too wide."}, "notes": ["The least direct gap is taken within one spin.", "HSE06's band edges were sought on its k-mesh, at points where the ground state's bands lie at or near their edges, and where its own levels pointed to a narrower gap. So a place that symmetry doesn't fix is usually taken from those bands, and is only rough.", "Coordinates of k are in the reciprocal axes of the conventional cell.", "The remaining notes are on the crystal's structure and ground state.", "r²SCAN+U can choose the wrong magnetic order, or give one to a crystal that really has none."], "structure": {"cell": {"a": 4.633, "c": 9.026}, "sites": [["Cr", "2a", 0, 0, 0], ["Zr", "2a", 0, 0, 0.3293], ["V", "2a", 0, 0, 0.6629], ["O", "4c", 0.1824, 0.1824, 0.8293], ["O", "4c", 0.1965, 0.1965, 0.5198], ["O", "4c", 0.2086, 0.2086, 0.1618]], "relaxed_in": "r²SCAN+U (U = 1 eV on Cr and 1 eV on V)", "starting_structure": "a calculated one from the Alexandria database"}, "values": {"band_gap_eV": 2.05, "gap_type": "indirect", "valence_top_at": "near k = (0.5, 0.5, 0.17)", "conduction_bottom_at": "Γ", "least_direct_gap_eV": 2.17, "least_direct_gap_at": "near k = (0.5, 0.5, 0.17)", "sizes_of_the_largest_moments_within_atomic_spheres_μB": {"Cr": 2.39, "V": 0.11}}, "ground_state": {"method": "r²SCAN+U", "program": "dft", "energy_above_hull_meV_per_atom": 104, "band_gap_eV": 0.91, "magnetic_order": "ferromagnetic"}, "notes_on_the_results": {"notes": ["Both edges belong to the majority spin."]}, "run_times": {"this_property": ["HSE06 single point with band energies (18 atoms, 75 k-points, bands at 7 k-points, spin-polarised): 46 s on 16 vCPUs (AMD EPYC)."]}}